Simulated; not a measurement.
{"formula": "LuRu", "space_group": "Pm-3m", "property": "Bader charges", "method": {"name": "r²SCAN, with Bader's analysis of the density", "program": "our DFT code", "known_error": "In our tests on over 100 crystals, our DFT code's and VASP's mean charges of an element differed by 0.01 e in the median, and by about 0.3 e at most, in perchlorates, where our DFT code's match a calculation with all the electrons."}, "notes": ["A Bader charge is not an oxidation state: in a salt it's usually smaller, and in an alloy it also counts how the atoms share the space.", "Our own script averages the atoms' charges, and gives any maximum of the density on a bond between two like atoms of a non-metal or metalloid to those atoms.", "Electrons between the atoms, as in an electride, count as an atom's unless the density has a maximum there."], "structure": {"cell": {"a": 3.312}, "sites": [["Lu", "1a", 0, 0, 0], ["Ru", "1b", 0.5, 0.5, 0.5]], "relaxed_in": "r²SCAN", "starting_structure": "a measured one from the Crystallography Open Database"}, "values": {"mean_charges_e": {"Lu": 1.43, "Ru": -1.43}, "mean_basin_volumes_Å3": {"Lu": 13.6, "Ru": 22.7}}, "ground_state": {"method": "r²SCAN", "program": "our DFT code", "energy_above_hull_meV_per_atom": 0, "magnetic_order": "none"}, "run_times": {"this_property": ["Our DFT code, r²SCAN single point with Bader charges (2 atoms, 5,488 k-points): 5 s on 4 vCPUs (AMD EPYC)."]}}